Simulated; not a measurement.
{"formula": "Cu2VO3(PO4)", "space_group": "Cm", "property": "electronic permittivity and Born charges", "method": {"name": "HSE06 perturbation theory, with the ions held, on the structure from r²SCAN, in its magnetic order", "program": "dft", "known_error": "In our tests of HSE06 on 15 magnetic insulators, beside four in which it gave no value or didn't finish, the electronic permittivity was typically 6% from the measured one, and no crystal's mean error was much over 10%, except in two compounds of Eu, whose values were 20 and 51% too high."}, "notes": ["The indices and the reflectance, at normal incidence, hold well below the gap and above the vibrations, and the polarisability is by Clausius and Mossotti's relation. A single permittivity is a mean over directions, and the single index and the reflectance follow from the mean electronic permittivity. The principal indices are listed lowest first, and the birefringence is their spread.", "Tensors have x along a and y in the plane of a and b, and a Born tensor is that of the atom at its site's listed position, with a row for each direction of the field. An element's sites are numbered in the structure's order.", "The structure's stability wasn't tested in HSE06.", "The remaining notes are on the crystal's structure and ground state.", "r²SCAN can choose the wrong magnetic order, or give one to a crystal that really has none."], "caution": "Some of these results are doubtful; see the notes after them.", "structure": {"cell": {"a": 7.282, "b": 8.116, "c": 4.823, "beta": 112.05}, "sites": [["Cu", "4b", 0, 0.1851, 0], ["V", "2a", 0.3064, 0, 0.5978], ["P", "2a", 0.7028, 0, 0.4132], ["O", "2a", 0.1126, 0, 0.2523], ["O", "2a", 0.5268, 0, 0.5238], ["O", "2a", 0.8929, 0, 0.7058], ["O", "4b", 0.196, 0.3436, 0.2366], ["O", "4b", 0.2968, 0.1659, 0.7964]], "relaxed_in": "r²SCAN", "starting_structure": "a calculated one from the Open Quantum Materials Database"}, "values": {"electronic_permittivity": 3.69, "refractive_index": 1.92, "principal_refractive_indices": [1.786, 1.981, 1.989], "birefringence": 0.203, "reflectance_below_the_gap": 0.099, "electronic_polarisability_Å3_per_formula_unit": 14.9, "electronic_permittivity_tensor": [[3.27, 0, 0.24], [0, 3.93, 0], [0.24, 0, 3.87]], "born_charges_e": [{"site": "Cu", "mean": 2.28, "tensor": [[1.74, -0.07, 0.32], [-0.36, 2.75, 0.03], [0.46, -0.25, 2.37]]}, {"site": "V", "mean": 4.36, "tensor": [[3.95, 0, 0.22], [0, 4.27, 0], [-0.23, 0, 4.85]]}, {"site": "P", "mean": 4.36, "tensor": [[4.74, 0, -0.06], [0, 4.03, 0], [-0.13, 0, 4.31]]}, {"site": "O1", "mean": -2.01, "tensor": [[-1.31, 0, -1.11], [0, -1.3, 0], [-1.2, 0, -3.43]]}, {"site": "O2", "mean": -2.16, "tensor": [[-4.44, 0, 0.96], [0, -0.84, 0], [1.03, 0, -1.19]]}, {"site": "O3", "mean": -1.99, "tensor": [[-1.67, 0, -0.98], [0, -1.75, 0], [-0.71, 0, -2.56]]}, {"site": "O4", "mean": -1.81, "tensor": [[-1.37, 0.08, 0.04], [0.07, -2.32, -0.7], [-0.02, -0.9, -1.75]]}, {"site": "O5", "mean": -1.75, "tensor": [[-1.0, 0.16, 0.12], [0.19, -2.63, -1.37], [0.18, -1.45, -1.61]]}]}, "ground_state": {"method": "r²SCAN", "program": "dft", "energy_above_hull_meV_per_atom": 8, "magnetic_order": "antiferromagnetic"}, "notes_on_the_results": {"notes": ["Where the gap without exact exchange is narrow or closed, as it is here, HSE06's electronic permittivity can be far off.", "The remaining notes are on the crystal's structure and ground state.", "The crystal's relaxation moved far from the starting structure.", "Without a U, the gap in r²SCAN of a compound with moments on an open d shell can be several times too narrow."]}, "run_times": {"this_property": ["HSE06 single point (22 atoms, 36 k-points, spin-polarised): 86 s on 16 vCPUs (AMD EPYC).", "HSE06 DFPT permittivity and Born charges with their ground state (22 atoms, 36 k-points, further k-points of its own for the field's response, spin-polarised): 9.1 min on 32 vCPUs (AMD EPYC).", "Together these used 5.2 vCPU-hours."]}}